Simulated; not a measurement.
{"material": "amorphous B₄₇Si₂₉N₁₆H₈ at 2.179 g/cm³", "family": "covalent amorphous films", "design": {"base": "B", "second": "Si", "second_percent": 29, "third": "N", "third_percent": 16, "fourth": "H", "fourth_percent": 8, "packing": 86}, "nominal_atomic_percent": {"B": 47.0, "H": 8.0, "N": 16.0, "Si": 29.0}, "method": "One cell of this glass, which learned potentials quenched from the melt and DFT then relaxed. One cell's values scatter about the glass's. Springs hindered gas molecules from forming while it was hot, and where there is Si they also hinder any O from bonding to C or H. The density is an input. So fast a quench leaves far more dangling bonds than a real film has, and the composition may really crystallise or unmix. VASP then calculated the cells in r²SCAN+rVV10 at one k-point, without spin. A cell counts as relaxed if no force is over 0.15 eV/Å. A learned potential proposes how the ions follow a strain or a field, and directions in which it slides are pinned. That can leave one cell's modulus a fifth too high. The moduli are Voigt's averages, an upper bound. Neighbours are counted within 0.4 Å of the sum of their covalent radii but not across four-membered rings, and their means are over the atoms other than hydrogen. The mean bond length averages each kind of bond's median, and leaves out bonds to hydrogen. The formation energy is from the elements' crystals and molecules, whose runs had their own cutoff and k-meshes, with no correction. The electrons' responses are plain r²SCAN's. The spectrum is of independent electrons on a finer mesh, with the empty bands raised by HSE06's shift. The index is at 633 nm, from ε∞ in a finite field, with that spectrum's dispersion. A defect's absorption can pull a cell's index below √ε∞.", "check_against_measurements": {"summary": "Against measurements on deposited films, at their measured densities, this method's mean error, and its root-mean-square error in a change, were: Young's modulus 15% high and 31% (9 cases, and 4 with no value); index 31% high and 76% (10 cases, and 7 with no value); dielectric constant κ 4% low and 23% (13 cases, and 1 with no value). Over amorphous materials of all sorts, they were 1% high and 2% for 50 bond lengths, and 1% high and 13% for 53 coordination numbers. The index did no better than predicting no change. No formation energy or thermal conductivity was compared.", "properties": {"Young's modulus": {"bar": "missed, with an error in a change of 31%, against a bar of 22% and 143% for predicting no change", "least_change_taken_as_resolved": "37%"}, "dielectric constant κ": {"bar": "missed, with an error in a change of 23%, against a bar of 15% and 40% for predicting no change", "least_change_taken_as_resolved": "27%"}, "mean bond length": {"bar": "missed, with an error in a change of 2.7% among films, against a bar of 2% and 22% for predicting no change", "least_change_taken_as_resolved": "4%"}, "mean coordination number": {"bar": "missed, with an error in a change of 13% (15% among films), against a bar of 10% and 69% for predicting no change", "least_change_taken_as_resolved": "17%"}}, "failed": {"refractive index": "an error in a change of 76%, against a bar of 3.5% and 18% for predicting no change"}}, "atoms_in_the_cell": {"B": 50, "H": 9, "N": 17, "Si": 31}, "density_g_per_cm3": 2.179, "youngs_modulus_gpa": 130.656, "mean_coordination": 4.327, "mean_bond_length_angstrom": 1.861, "formation_energy_ev_per_atom": -0.124, "pressure_gpa": -2.132, "bulk_modulus_gpa": 84.363, "shear_modulus_gpa": 52.604, "hse06_gap_between_levels_at_gamma_ev": 0.683, "failures": ["It gave no response to a field. Its ε∞ was very uneven or far too large, as a level in the gap can make it, and is left out."], "structure_from_the_learned_potential": {"cubic_cell_side_angstrom": 10.812, "positions_angstrom": {"B": [[4.385, 8.623, 5.095], [0.911, 3.527, 5.501], [8.259, 9.341, 5.012], [5.294, 0.118, 10.568], [3.155, 2.558, 10.495], [2.544, 4.904, 7.468], [6.354, 8.51, 2.815], [0.097, 10.213, 8.808], [10.295, 3.149, 0.039], [5.966, 2.997, 10.648], [10.151, 7.906, 8.117], [3.637, 2.168, 1.29], [5.269, 7.769, 3.888], [4.891, 9.541, 3.5], [2.958, 3.78, 0.986], [2.589, 5.884, 5.972], [7.385, 8.14, 0.372], [5.387, 2.004, 4.081], [5.418, 2.423, 1.397], [5.752, 7.726, 5.569], [7.885, 9.159, 3.357], [1.441, 5.131, 4.738], [4.078, 3.009, 3.751], [6.565, 10.56, 5.706], [3.433, 4.316, 10.149], [6.084, 7.591, 1.392], [5.378, 9.284, 6.394], [6.633, 10.241, 2.731], [4.23, 4.971, 1.065], [1.521, 3.543, 7.109], [5.184, 4.561, 10.36], [2.398, 6.51, 9.763], [1.179, 4.151, 9.311], [1.087, 5.123, 6.418], [4.72, 1.716, 10.782], [4.701, 10.346, 5.153], [4.292, 3.524, 2.111], [5.833, 0.317, 4.091], [7.068, 8.804, 6.097], [9.502, 0.822, 10.386], [7.257, 7.889, 4.546], [8.763, 9.329, 9.649], [8.881, 1.967, 1.688], [9.666, 4.334, 2.249], [4.054, 4.956, 6.503], [0.485, 1.838, 8.937], [7.294, 6.604, 0.463], [5.695, 4.103, 1.191], [7.608, 10.753, 4.124], [4.565, 3.078, 9.578]], "H": [[10.578, 0.984, 6.003], [7.749, 0.062, 8.19], [7.048, 2.778, 10.208], [6.118, 1.788, 2.13], [4.668, 2.944, 8.405], [8.84, 8.944, 2.641], [4.362, 3.809, 6.39], [2.263, 1.916, 10.088], [1.866, 4.066, 1.547]], "N": [[2.372, 5.095, 9.118], [9.602, 3.198, 1.317], [8.568, 0.967, 0.682], [0.409, 8.85, 8.318], [7.437, 6.029, 6.786], [0.306, 4.281, 10.433], [7.792, 9.343, 10.707], [3.013, 7.567, 8.992], [1.012, 3.074, 8.384], [5.965, 6.996, 8.472], [9.71, 10.407, 9.606], [0.94, 0.538, 8.523], [1.803, 6.627, 0.297], [10.335, 1.956, 10.045], [10.655, 5.387, 2.129], [4.951, 9.368, 7.827], [8.831, 8.204, 8.681]], "Si": [[8.208, 4.726, 3.636], [2.118, 8.642, 7.876], [7.095, 10.75, 0.772], [4.668, 8.143, 9.015], [4.198, 6.427, 2.606], [5.609, 6.183, 6.764], [0.891, 5.3, 0.826], [6.638, 5.709, 9.642], [2.638, 7.869, 5.735], [10.224, 6.122, 7.019], [6.838, 5.503, 1.933], [7.477, 7.71, 7.684], [4.898, 0.168, 8.6], [3.501, 4.877, 4.352], [2.583, 0.108, 7.911], [8.28, 4.884, 7.934], [8.637, 1.624, 3.694], [3.043, 9.684, 2.494], [10.09, 2.299, 5.475], [6.846, 0.901, 7.359], [8.466, 6.352, 5.287], [2.206, 7.507, 1.906], [4.858, 9.03, 0.359], [2.851, 0.325, 5.599], [8.076, 2.817, 6.781], [7.031, 3.058, 4.702], [2.327, 2.346, 4.592], [2.454, 1.18, 2.514], [1.528, 9.471, 4.465], [10.178, 8.533, 4.527], [0.532, 6.472, 3.429]]}}, "structure_relaxed_by_dft": {"cubic_cell_side_angstrom": 10.812, "positions_angstrom": {"B": [[4.355, 8.639, 5.153], [0.892, 3.583, 5.481], [8.188, 9.385, 5.062], [5.31, 0.06, 10.608], [3.169, 2.511, 10.469], [2.571, 4.908, 7.467], [6.391, 8.489, 2.889], [0.084, 10.207, 8.833], [10.269, 3.161, 0.006], [5.97, 2.962, 10.676], [10.148, 7.893, 8.127], [3.615, 2.134, 1.279], [5.328, 7.847, 3.976], [4.873, 9.569, 3.521], [2.936, 3.724, 0.939], [2.622, 5.901, 5.994], [7.407, 8.072, 0.417], [5.374, 2.073, 4.063], [5.396, 2.41, 1.42], [5.695, 7.744, 5.643], [7.891, 9.219, 3.396], [1.453, 5.193, 4.711], [4.079, 3.104, 3.768], [6.565, 10.559, 5.728], [3.446, 4.278, 10.134], [6.037, 7.526, 1.491], [5.351, 9.281, 6.427], [6.666, 10.267, 2.748], [4.179, 4.926, 0.979], [1.572, 3.568, 7.084], [5.195, 4.511, 10.337], [2.373, 6.504, 9.734], [1.178, 4.139, 9.275], [1.103, 5.15, 6.408], [4.736, 1.671, 10.811], [4.67, 10.362, 5.161], [4.261, 3.511, 2.092], [5.783, 0.357, 4.119], [7.041, 8.808, 6.13], [9.491, 0.825, 10.385], [7.185, 7.901, 4.545], [8.782, 9.297, 9.707], [8.915, 1.955, 1.707], [9.67, 4.336, 2.243], [4.088, 4.921, 6.505], [0.451, 1.847, 8.904], [7.394, 6.529, 0.407], [5.679, 4.091, 1.204], [7.583, 10.786, 4.133], [4.584, 3.029, 9.567]], "H": [[10.705, 1.018, 6.065], [7.723, 10.809, 8.224], [7.061, 2.725, 10.255], [6.092, 1.795, 2.182], [4.717, 2.887, 8.395], [8.915, 9.039, 2.715], [4.452, 3.795, 6.333], [2.265, 1.891, 10.047], [1.841, 4.013, 1.48]], "N": [[2.387, 5.076, 9.119], [9.61, 3.199, 1.313], [8.558, 0.967, 0.693], [0.403, 8.84, 8.341], [7.441, 6.034, 6.77], [0.27, 4.298, 10.375], [7.823, 9.299, 10.78], [3.006, 7.554, 8.966], [1.022, 3.063, 8.345], [5.968, 6.972, 8.474], [9.709, 10.392, 9.638], [0.927, 0.537, 8.538], [1.741, 6.664, 0.242], [10.301, 1.97, 10.01], [10.643, 5.416, 2.106], [4.945, 9.354, 7.856], [8.826, 8.191, 8.702]], "Si": [[8.238, 4.731, 3.657], [2.106, 8.661, 7.883], [7.118, 10.73, 0.803], [4.67, 8.102, 9.019], [4.242, 6.545, 2.236], [5.608, 6.173, 6.794], [0.827, 5.331, 0.763], [6.643, 5.667, 9.623], [2.598, 7.884, 5.747], [10.229, 6.101, 7.029], [6.946, 5.445, 1.883], [7.474, 7.708, 7.703], [4.885, 0.136, 8.64], [3.537, 4.982, 4.359], [2.565, 0.13, 7.942], [8.277, 4.866, 7.895], [8.71, 1.59, 3.717], [2.984, 9.728, 2.522], [10.116, 2.274, 5.5], [6.84, 0.872, 7.396], [8.464, 6.39, 5.25], [2.168, 7.587, 1.838], [4.913, 8.946, 0.339], [2.825, 0.358, 5.614], [8.096, 2.777, 6.776], [7.085, 3.005, 4.657], [2.338, 2.426, 4.604], [2.326, 1.209, 2.488], [1.492, 9.505, 4.435], [10.103, 8.602, 4.462], [0.553, 6.487, 3.385]]}}, "run_times": ["melt and quenches on learned NEPs in LAMMPS, and an anneal on PET-MAD-S 1.6, 6 runs (104 to 107 atoms): 5,968 to 7,155 s each on 4 vCPUs (AMD EPYC).", "r²SCAN+rVV10 relaxation in VASP, 6 runs (104 to 107 atoms): 577 to 1,228 s each on 16 vCPUs (AMD EPYC, Intel Xeon).", "r²SCAN response to a field in VASP, 4 runs (104 to 107 atoms): 1,896 to 4,921 s each on 16 vCPUs (AMD EPYC).", "a step, with no result: 9,938 s on 16 vCPUs (AMD EPYC).", "r²SCAN+rVV10 elastic constants in VASP, 5 runs (104 to 107 atoms): 618 to 1,234 s each on 16 vCPUs (AMD EPYC, Intel Xeon).", "HSE06 levels in VASP, 4 runs (104 to 107 atoms): 91 to 101 s each on 16 vCPUs (AMD EPYC).", "r²SCAN optical spectrum in VASP, 4 runs (104 to 107 atoms): 267 to 482 s each on 16 vCPUs (AMD EPYC, Intel Xeon).", "r²SCAN+rVV10 force constants in VASP, 3 runs (104 to 107 atoms): 650 to 1,033 s each on 16 vCPUs (AMD EPYC, Intel Xeon).", "r²SCAN+rVV10 elastic constants in VASP, with no result: 628 s on 16 vCPUs (AMD EPYC)."]}